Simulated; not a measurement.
{"formula": "TaO2", "space_group": "P4_2/mnm", "property": "barrier to an atom's migration", "of": {"atom": "O", "mechanism": "vacancy", "path": "the easiest that leads in all three directions"}, "method": {"name": "r²SCAN in a supercell, on paths from nudged elastic bands in the learned potential PET-MAD", "program": "The DFT code, with UPET 0.3.1 and ASE 3.30 for the paths"}, "notes": ["The barrier is the least energy, above the lowest form of one isolated vacancy, at which the hops that were found join into one network in three directions. The energy to make the vacancy, its binding to other defects, and zero-point motion are left out.", "The supercell has 48 atoms and repeats every 9.0 Å, with the crystal's lattice held. The vacancy is neutral, since the crystal is a metal.", "The potential's own values come from structures that the learned potential PET-MAD relaxed and DFT didn't. The potential was trained on r²SCAN.", "Fixed settings of the search for hops, unless a run says otherwise: BFGS relaxes the defect's forms to 0.015 eV/Å or for 150 steps, whichever comes first. A band starts with 5 to 9 images between its ends, and has springs of 1 eV/Å² and the improved tangent. FIRE moves it to 0.3 eV/Å or for 25 steps, and then, with its top image climbing and looser limits for the others, to 0.04 eV/Å or for 80 steps. A band that passes a resting place is split there. A top image that hasn't settled is then moved on its own, by BFGS. A hop is given up if its ends relax to other places, if over 0.12 eV/Å is left on its top image, or if an atom jumps over 2.2 Å between images. In a larger cell BFGS relaxes each form and saddle to 0.01 eV/Å or for 110 steps, with a saddle kept from moving along its band. Any band still running 120 minutes into the search is stopped, and so is any relaxation at 180 minutes.", "Fixed settings of DFT's correction of a hop: it takes up to 10 quasi-Newton steps, which start from the potential's force constants and move no atom over 0.2 Å. They end once the next is predicted to change the energy by under 0.02 eV, or 0.06 after the last that is allowed, and that change is added. A saddle whose first forces reach 0.15 eV/Å (rms) is also tested by a step off it, if any step is left.", "The values leave out spin–orbit coupling.", "The remaining notes are on the crystal's structure and ground state.", "A real form can lie above another if it is made at high pressure or temperature. DFT can also misrank two forms, as r²SCAN puts rutile above anatase, and hcp Co above bcc."], "caution": "Some of these results are doubtful; see the notes after them.", "structure": {"cell": {"a": 4.964, "c": 2.852}, "sites": [["Ta", "2a", 0, 0, 0], ["O", "4f", 0.285, 0.285, 0]], "relaxed_in": "r²SCAN", "starting_structure": "a calculated one from the Materials Project"}, "values": {"barrier_in_all_three_directions_eV": 1.36, "hops_calculated_in_DFT": [{"between": "two O sites", "length_Å": 2.88, "saddle_above_the_lowest_form_eV": 1.36}], "neighbours_of_the_moving_atom": {"at_the_limiting_saddle": "2 Ta at 1.90 to 2.03 Å, 1 more Ta at 2.28 Å and 3 O at 2.37 to 2.76 Å", "nearest_other_atom_there": "O at 2.93 Å", "nearest_Ta_there_had_they_not_moved": "1.76 to 2.18 Å", "nearest_Ta_when_it_is_on_its_lattice_site": "3 at 2.00 to 2.08 Å"}, "by_the_learned_potential_alone": {"barrier_in_all_three_directions_without_size_correction_eV": 1.7, "energies_along_the_limiting_hop_without_size_correction_eV": [0.04, 0.4, 1.36, 1.7, 0.8, 0.11, 0.0], "limiting_hop_bows_by_Å": 0.5}}, "ground_state": {"method": "r²SCAN", "program": "dft", "energy_above_hull_meV_per_atom": 84, "magnetic_order": "none"}, "notes_on_the_results": {"notes": ["In PET-MAD the perfect supercell is slightly unstable: relaxed from small random shifts, its atoms end up to 0.12 Å from their sites, and its energy falls by 6.2 meV per atom, or 0.30 eV in all. The hops are those of the distorted supercell, with one of each kind standing for the rest, though sites that should be alike differ by 0.04 eV.", "The barrier isn't corrected for the strain between the defect and its periodic copies, which is often worth 0.1 eV. The potential's correction, from a cell of 288 atoms (15.1 Å), wasn't applied, since not every form and saddle could be followed into that cell.", "On the potential's vacancy and saddle, r²SCAN found forces of 0.44 eV/Å (rms). Relaxing them in r²SCAN moved atoms by up to 0.13 Å. That took 6 steps for the vacancy and 4 steps for the saddle.", "No barrier is given for the easiest path, since DFT didn't settle the saddle in 10 steps from the learned potential's structure.", "In the supercell the potential has 1.66 eV for the saddle that limits its own easiest path, and on the same structures, with no atom moved, a second potential, PET-OMat, has 1.39 eV.", "The search follows a limited number of forms and hops, and can miss a lower path. Of 6 candidate hops, 4 were followed to a saddle.", "The remaining notes are on the crystal's structure and ground state.", "Another structure of this formula, in space group I4_1/a, lies 45 meV per atom below the crystal."]}, "run_times": {"this_property": ["The learned potential PET-MAD, relaxations and nudged elastic bands for a vacancy's hops (47 atoms, at least 4 paths, minima and saddles relaxed again with 287 atoms): 8.8 min on 16 vCPUs (Intel Xeon).", "The learned potential PET-MAD, finite-difference Hessian to precondition DFT's steps, 2 runs (47 atoms): 41 to 46 s each on 4 vCPUs (AMD EPYC).", "r²SCAN single point, 13 runs (47 atoms, 5×5×5 k-mesh): 52 to 94 s each on 16 vCPUs (AMD EPYC), summing to 14 min.", "Together these used 6.3 vCPU-hours."]}}